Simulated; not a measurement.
{"formula": "La2VIr4Si3", "space_group": "P-4m2", "property": "relaxed structure and formation energy", "method": {"name": "r²SCAN", "program": "dft", "known_error": "On magnetic metals in our tests, it missed measured formation enthalpies by 0.08 eV per atom and volumes by 2% on average. Its competing phases and elements may have used any of our builds. Put on one zero, their energies agreed within 0.13 meV per atom in nine of ten, but about one magnetic run in fifty ended in another state."}, "notes": ["A learned potential took the relaxation's first steps, and DFT finished it. No distortion of lower symmetry was looked for, except any that an order of spins or orbitals brings, so the crystal may be unstable against one.", "The values with spin–orbit coupling rest on a further run, with no atom moved and the spins started along c. All the others leave it out.", "The hull is built from a list of measured and predicted phases of these elements, in the same method. Most of those were relaxed by a learned potential and then loosely by DFT, which in a few left the potential's cell as it was.", "In our tests the cohesive energies of 22 transition metals missed by 0.4 eV per atom on average, and a compound carries its elements' errors in proportion.", "The states at the Fermi level are averaged over about 0.1 eV.", "A label such as Ir1 counts that element's sites, in the structure's order.", "Our list of phases has no other structure of this formula, so none was compared.", "r²SCAN can give a metal moments that are too large, or that the real one lacks, and can choose the wrong order."], "caution": "Some of these results are doubtful; see the notes after them.", "structure": {"cell": {"a": 4.166, "c": 10.227}, "sites": [["La", "2g", 0, 0.5, 0.2486], ["V", "1a", 0, 0, 0], ["Ir", "1c", 0.5, 0.5, 0.5], ["Ir", "1d", 0, 0, 0.5], ["Ir", "2g", 0, 0.5, 0.8676], ["Si", "1b", 0.5, 0.5, 0], ["Si", "2g", 0, 0.5, 0.624]], "relaxed_in": "r²SCAN", "before_relaxation": {"source": "a guess, made by putting other elements into another crystal's structure, and relaxing or resizing it with learned potentials", "space_group": "P-4m2", "cell": {"a": 4.186, "c": 10.218}, "sites": [["La", "2g", 0, 0.5, 0.2497], ["V", "1a", 0, 0, 0], ["Ir", "1c", 0.5, 0.5, 0.5], ["Ir", "1d", 0, 0, 0.5], ["Ir", "2g", 0, 0.5, 0.8687], ["Si", "1b", 0.5, 0.5, 0], ["Si", "2g", 0, 0.5, 0.6245]]}}, "values": {"formation_energy_eV_per_atom": -1.022, "energy_above_hull_meV_per_atom": 12, "cohesive_energy_eV_per_atom": 6.53, "band_gap_eV": 0.0, "states_at_fermi_level_per_eV_per_atom": 0.44, "unenhanced_sommerfeld_coefficient_mJ_per_K2_per_mol_of_atoms": 1.03, "density_g_per_cm3": 11.06, "volume_Å3_per_atom": 17.75, "magnetic_order": "antiferromagnetic", "kind_of_order_is_decided_in_this_method": true, "net_moment_μB_per_formula_unit": 0.0, "formation_energy_with_spin_orbit_eV_per_atom": -1.016, "band_gap_with_spin_orbit_eV": 0.0, "states_at_fermi_level_with_spin_orbit_per_eV_per_atom": 0.49, "dimensions_of_bonding": 3, "is_polar": false, "nearest_neighbours_Å": {"Ir–Si": 2.44, "V–Ir": 2.48, "La–Ir": 3.18}, "neighbours": {"La": "8 Ir (4 at 3.18 and 4 at 3.31 Å), 6 Si (4 at 3.22 and 2 at 3.29 Å) and 2 V at 3.29 Å [1 more Si at 3.84 Å]", "V": "4 Ir at 2.48 Å, 4 Si at 2.95 Å and 4 La at 3.29 Å [distorted cuboctahedron]", "Ir1 and Ir2": "4 Si at 2.44 Å, 4 Ir at 2.95 Å and 4 La at 3.31 Å", "Ir3": "2 V at 2.48 Å, 3 Si (2 at 2.48 and 1 at 2.49 Å) and 4 La at 3.18 Å", "Si1": "4 Ir at 2.48 Å, 4 V at 2.95 Å and 4 La at 3.29 Å [distorted cuboctahedron]", "Si2": "5 Ir (4 at 2.44 and 1 at 2.49 Å) and 4 La at 3.22 Å [1 more La at 3.84 Å]"}, "shortest_distances_of_other_pairs_Å": {"Si–Si": 3.89}, "lowest_mixture_of_other_formulas": [{"formula": "LaIr2Si2", "space_group": "I4/mmm", "share_of_atoms": 0.5, "formation_energy_eV_per_atom": -1.125, "structure_is_from": "the Materials Project"}, {"formula": "LaIr2Si", "space_group": "I4_1/amd", "share_of_atoms": 0.267, "formation_energy_eV_per_atom": -1.075, "structure_is_by_analogy": true}, {"formula": "V3Ir", "space_group": "Pm-3n", "share_of_atoms": 0.133, "formation_energy_eV_per_atom": -0.563, "structure_is_from": "the Materials Project"}, {"formula": "LaIrSi", "space_group": "P2_13", "share_of_atoms": 0.1, "formation_energy_eV_per_atom": -1.099, "structure_is_from": "the Materials Project"}], "energy_above_that_mixture_meV_per_atom": 12}, "notes_on_the_results": {"notes": ["The formation energy is relative to double hcp La, bcc V, fcc Ir and diamond Si.", "The relaxed crystal is itself among the listed phases, one built by analogy with a form of La₂TiIr₄Si₃.", "In its magnetic order, a distortion shifts atoms by up to 0.02 Å, which is averaged out in the structure that is given."]}, "run_times": {"relaxation_and_ground_state": ["The learned potential PET-OMat, first guess at the structure, which DFT may not use (10 atoms): 9 s on 4 vCPUs (Intel Xeon).", "r²SCAN single point, 8 runs (10 atoms): from 10 s (196 k-points, light settings) to 58 s (486 k-points, spin-polarised) on 4 vCPUs (AMD EPYC), summing to 3.0 min.", "r²SCAN single point, 11 runs (spin-polarised): from 13 s (20 atoms, 108 k-points, light settings) to 3.5 min (40 atoms, 216 k-points) on 16 vCPUs (AMD EPYC), summing to 9.1 min.", "r²SCAN relaxation, 2 runs (spin-polarised, 5 steps): 20 s (10 atoms, 256 k-points) and 83 s (40 atoms, 64 k-points) on 16 vCPUs (AMD EPYC).", "r²SCAN single point with band energies (40 atoms, 216 k-points, bands at 72 k-points, spin-polarised): 6.3 min on 16 vCPUs (AMD EPYC).", "r²SCAN single point with density of states (40 atoms, 32 k-points, 256-point k-mesh for the density of states, spin-polarised): 2.1 min on 16 vCPUs (AMD EPYC).", "r²SCAN+SOC single point with density of states (40 atoms, 32 k-points, 256-point k-mesh for the density of states): 3.3 min on 16 vCPUs (AMD EPYC).", "Together these used 6.2 vCPU-hours."]}}